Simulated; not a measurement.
{"formula": "LaCoGe2", "space_group": "Cmcm", "property": "orbital make-up of the electronic states", "method": {"name": "r²SCAN, with Löwdin's projections of the states", "program": "our DFT code", "known_error": "In our tests on 61 crystals, our DFT code and VASP agreed within 0.05 eV on a centre and 1 point on a share nine times in ten, but another choice of orbitals often changes a share by 10 to 60% of itself, and typically moves a centre by 0.1 eV, or by 0.3 for an early metal's d and 0.7 for a metal's p."}, "notes": ["Our DFT code projects the states on free atoms' orbitals, made orthogonal by Löwdin's method, and our own script averages over energy, so counts and shares are approximate.", "A shell's centre is the mean energy of the middle 80% of its filled states, over all its element's atoms, and its marks are the means around their 10% and 90% points. Its count includes its share of the bonds, so a formally empty shell has one too.", "Energies are from the Fermi level, and states are counted down to −12 eV, or −17 for La 5d, Ge 4s and Ge 4p. A shell may have gaps between its marks, so its centre is a mean and needn't be a level. Weight in a distant band can pull a mark far out, and the centre too.", "Densities of states are of both spins, and are converged to about 5%, except beside narrow peaks and in dips. Those at the Fermi level are averaged over about 0.1 eV, so beside a steep edge they take in its tail.", "The rest of the states lies in shells that aren't named, such as most elements' outer s, or in no orbital, as between the atoms. Most metals' empty p shells aren't projected on, so their neighbours' counts and shares take in part of that weight.", "The d shell of La is wide enough to take in part of the neighbours' states, so its weight in the filled states and at the Fermi level can be too high.", "The f shell of La is empty in the free atom, so its count is mixed in from other states, and its weight in the filled states and at the Fermi level depends much on the projection."], "caution": "The crystal's structure or ground state is in some doubt; see the notes after the results.", "structure": {"cell": {"a": 4.322, "b": 17.032, "c": 4.217}, "sites": [["La", "4c", 0, 0.11, 0.25], ["Co", "4c", 0, 0.3194, 0.25], ["Ge", "4c", 0, 0.4561, 0.25], ["Ge", "4c", 0, 0.7499, 0.25]], "relaxed_in": "r²SCAN", "starting_structure": "a calculated one from the Materials Project"}, "values": {"filled_shells": {"La 5d": {"electrons_per_atom": 2.2, "centre_eV": -2.66, "lower_mark_eV": -8.5, "upper_mark_eV": -0.4}, "La 4f": {"electrons_per_atom": 0.2, "centre_eV": -1.64, "lower_mark_eV": -5.3, "upper_mark_eV": -0.3}, "Co 3d": {"electrons_per_atom": 7.9, "centre_eV": -1.67, "lower_mark_eV": -3.3, "upper_mark_eV": -0.5}, "Ge 4s": {"electrons_per_atom": 1.4, "centre_eV": -8.68, "lower_mark_eV": -10.5, "upper_mark_eV": -4.6}, "Ge 4p": {"electrons_per_atom": 2.8, "centre_eV": -2.97, "lower_mark_eV": -7.1, "upper_mark_eV": -0.8}}, "states_at_the_fermi_level_per_eV_per_atom": 0.34, "mean_states_per_eV_per_atom_in_ranges_from_the_fermi_level": {"−1.5 to 0 eV": 1.01, "−0.3 to 0 eV": 0.55, "0 to 0.3 eV": 0.34, "0 to 1.5 eV": 0.41}, "shares_at_the_fermi_level_percent": {"Co 3d": 42, "Ge 4p": 24, "La 5d": 22, "La 4f": 4, "Ge 4s": 3, "the rest": 5}, "states_at_the_fermi_level_per_eV_per_atom_of_its_element": {"La 5d": 0.29, "La 4f": 0.054, "Co 3d": 0.57, "Ge 4s": 0.023, "Ge 4p": 0.16}}, "ground_state": {"method": "r²SCAN", "program": "our DFT code", "energy_above_hull_meV_per_atom": 0, "magnetic_order": "antiferromagnetic"}, "notes_on_the_results": {"notes": ["Within 1.5 eV of the Fermi level the density of states, per eV and atom and averaged over about 0.1 eV, is highest (1.26) at −1.05 eV. Within 1.5 eV of the Fermi level it is lowest (0.33) at +0.05 eV.", "The remaining notes are on the crystal's structure and ground state.", "Only some starts reach its moments, and DFT often gives such a metal moments that the real one lacks, so this one's may not be real.", "In its magnetic order, a distortion strains the crystal by up to 0.3%, which is averaged out in the structure that is given."]}, "run_times": {"this_property": ["Our DFT code, r²SCAN single point with density of states (16 atoms, 144 k-points, 968-point k-mesh for the density of states, spin-polarised): 7.4 min on 16 vCPUs (Intel Xeon)."]}}